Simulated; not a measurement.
{"series": "Core levels of the products of the adsorption of the hydrides of C, N, O and F on hydroxylated anatase TiO₂(001), with 4.7 terminal OH per nm²", "what_changes": "the element", "about": "These values are gathered from the members' own records, and the series may have further members that aren't given here. A pair of members is compared in the methods that have both. The methods disagree on it if two put it in opposite orders, each by more than any stated margin, and it's otherwise too close to tell if one is within that margin. Signs are counted likewise. A percentage is null where the mean size is within the margin. Agreement between methods doesn't show that they're right.", "quantities": [{"quantity": "shift of the named atom's line from the free molecule's, in eV", "methods_and_checks": ["Plane-wave PAW DFT in VASP 6.6.1, as the difference of total energies with and without a core hole, corrected on a surface for the hole's periodic images. Each functional takes the same structure, which r²SCAN+rVV10 in our DFT code relaxed, mostly from a learned potential's proposal. Each element's binding energies are tied to one measured line, so the functionals' agreement on their size shows little, and it's their changes between members that test them. The runs have a frozen core, and on our test molecules r²SCAN's 2p shifts of Al, Si, P and S were on average 6 to 7% larger than all-electron PySCF's, by up to 0.6 eV, and some metals' were off by as large a share or more. A small shift whose initial- and final-state parts nearly cancel can be off by a larger one. A member with unlike atoms of an element gives the sort that its note names. Unless the quantity names an element, that atom can be of another element from one member to the next, as the one that binds comes first. Outside metals each face has its own zero, its vacuum level, so a change of binding energy between faces includes that of their potentials, and spectra wouldn't show it as it stands. Members can differ in their site and coverage, and their own records have the known errors."], "members": [{"member": "NH3", "note": "1s of N in NH4 (which has no bond to the surface), bonded to 4 H; counted from free NH3's N bonded to 3 H", "r²SCAN": 1.97, "HSE06": 2.04, "PBEsol": 1.81}, {"member": "HF", "note": "1s of F, bonded to 2 Ti of the surface; counted from free HF's F bonded to H; its sort is unchecked against measurements", "r²SCAN": -5.09, "HSE06": -5.08, "PBEsol": -5.19}], "agreement": {"margin": 0.1, "all methods": {"on_each_member's_sign": {"agree": 2, "disagree": 0}, "on_each_pair's_order": {"agree": 1, "disagree": 0}}, "HSE06 against r²SCAN": {"on_each_member's_sign": {"agree": 2, "disagree": 0}, "on_each_pair's_order": {"agree": 1, "disagree": 0}, "mean_difference": 0.04, "mean_absolute_difference_as_percent_of_the_mean_size": 1.1, "mean_absolute_difference_in_changes_between_members_as_percent_of_their_mean_size": 0.8}, "PBEsol against r²SCAN": {"on_each_member's_sign": {"agree": 2, "disagree": 0}, "on_each_pair's_order": {"agree": 1, "disagree": 0}, "mean_difference": -0.13, "mean_absolute_difference_as_percent_of_the_mean_size": 3.7, "mean_absolute_difference_in_changes_between_members_as_percent_of_their_mean_size": 0.8}}}, {"quantity": "shift from the substrate's own line, of a surface atom that the species has changed, in eV", "methods_and_checks": ["Plane-wave PAW DFT in VASP 6.6.1, as the difference of total energies with and without a core hole, corrected on a surface for the hole's periodic images. Each functional takes the same structure, which r²SCAN+rVV10 in our DFT code relaxed, mostly from a learned potential's proposal. Each element's binding energies are tied to one measured line, so the functionals' agreement on their size shows little, and it's their changes between members that test them. The runs have a frozen core, and on our test molecules r²SCAN's 2p shifts of Al, Si, P and S were on average 6 to 7% larger than all-electron PySCF's, by up to 0.6 eV, and some metals' were off by as large a share or more. A small shift whose initial- and final-state parts nearly cancel can be off by a larger one. A member with unlike atoms of an element gives the sort that its note names. Unless the quantity names an element, that atom can be of another element from one member to the next, as the one that binds comes first. Outside metals each face has its own zero, its vacuum level, so a change of binding energy between faces includes that of their potentials, and spectra wouldn't show it as it stands. Members can differ in their site and coverage, and their own records have the known errors."], "members": [{"member": "NH3", "note": "1s of surface O bonded to Ti", "r²SCAN": -0.34, "HSE06": -0.45, "PBEsol": -0.24}, {"member": "HF", "note": "2p3/2 of surface Ti bonded to 5 O, and to F of the species; the mean of 1 at -0.02 and 1 at 0.27 in r²SCAN; its sort is unchecked against measurements", "r²SCAN": 0.13, "HSE06": 0.08, "PBEsol": 0.13}], "agreement": {"margin": 0.1, "all methods": {"on_each_member's_sign": {"agree": 1, "disagree": 0, "too_close_to_tell": 1}, "on_each_pair's_order": {"agree": 1, "disagree": 0}}, "HSE06 against r²SCAN": {"on_each_member's_sign": {"agree": 1, "disagree": 0, "too_close_to_tell": 1}, "on_each_pair's_order": {"agree": 1, "disagree": 0}, "mean_difference": -0.08, "mean_absolute_difference_as_percent_of_the_mean_size": 34.0, "mean_absolute_difference_in_changes_between_members_as_percent_of_their_mean_size": 12.8}, "PBEsol against r²SCAN": {"on_each_member's_sign": {"agree": 2, "disagree": 0}, "on_each_pair's_order": {"agree": 1, "disagree": 0}, "mean_difference": 0.05, "mean_absolute_difference_as_percent_of_the_mean_size": 21.3, "mean_absolute_difference_in_changes_between_members_as_percent_of_their_mean_size": 21.3}}}]}